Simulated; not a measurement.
{"formula": "CsAu", "space_group": "Cmcm", "property": "Mössbauer parameters", "of": {"nucleus": "197Au"}, "method": {"name": "r²SCAN", "program": "dft", "known_error": "Those of linear gold(I) were 11 to 38% too small, and those of square-planar gold(III) up to 1.9 mm/s off, most of all where the measured one is near zero."}, "notes": ["Spin–orbit coupling is left out, which can move the gradients at and beside Au. In our tests it moved some heavy elements' by next to nothing, and Bi's in Bi₂Se₃ by over half.", "The line was fitted to shifts from −1.47 to +2.45 mm/s, so one outside that range may be further off.", "The remaining notes are on the crystal's structure and ground state.", "In an intermetallic compound, boride, carbide or silicide of a transition metal, the gap in r²SCAN can be too wide as well as too narrow."], "values": {"sites": {"Au": {"isomer_shift_mm_per_s": null, "quadrupole_splitting_mm_per_s": 2.13, "Vzz_1e21_V_per_m2": 18.8, "asymmetry": 0.65, "Vzz_axis": "along a"}}}, "structure": {"cell": {"a": 5.053, "b": 12.71, "c": 4.998}, "sites": [["Cs", "4c", 0, 0.1411, 0.25], ["Au", "4c", 0, 0.4392, 0.25]], "relaxed_in": "r²SCAN", "starting_structure": "a calculated one from the Alexandria database"}, "ground_state": {"method": "r²SCAN", "program": "dft", "energy_above_hull_meV_per_atom": 0, "magnetic_order": "none"}, "notes_on_the_results": {"notes": ["The parameters are for atoms at rest. Velocities are for the γ ray of 77.3 keV. The splitting has the sign of eQVzz, for the ground level's tabulated quadrupole moment Q of +547 mb (Stone, IAEA, INDC(NDS)-0833, 2021).", "At Au the isomer shift comes out as +6.97 mm/s.", "By Löwdin's projections in the DFT code, Au's d orbitals hold 9.80 electrons, and dxy + dx²−y² − (dxz + dyz)/2 − dz² is 0.00, with z along the axis of Vzz. These counts move charge from anions to cations, so they compare only between sites with like neighbours, and to about 0.03 electron. A positive imbalance makes Vzz more positive, but uneven p orbitals, which aren't counted, often outweigh it.", "The isomer shift is against a source in Pt, from the density at the nucleus by a straight line that is fitted to the measured shifts of 12 sites. It misses those by nearly a fifth of their range, so the shift isn't given as a value."]}, "run_times": {"this_property": ["r²SCAN single point with electric field gradients (4 atoms, 256 k-points): 20 s on 4 vCPUs (Intel Xeon).", "r²SCAN single point (4 atoms, 256 k-points): 13 s on 4 vCPUs (Intel Xeon).", "Together these used 2.2 vCPU-minutes."]}}